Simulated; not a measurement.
{"formula": "CrICl2", "space_group": "C2/m", "property": "orbital make-up of the electronic states", "method": {"name": "r²SCAN+U+rVV10 (U = 1 eV on Cr), with Löwdin's projections of the states", "program": "our DFT code", "known_error": "In our tests on eleven compounds of Cr to Ni, VASP's U, which acts on other orbitals than our DFT code's, gave the d states 1 to 9 points more of the valence edge, in one made the lowest empty state another band's, and moved the d states' centre up by up to 0.4 eV and the anion's p down by up to 0.6 in the five where those were compared, while another choice of orbitals often changes a share by 10 to 60% of itself."}, "notes": ["Our DFT code projects the states on free atoms' orbitals, made orthogonal by Löwdin's method, and our own script averages over energy, so counts and shares are approximate.", "A shell's centre is the mean energy of the middle 80% of its filled states, over all its element's atoms, and its marks are the means around their 10% and 90% points. Its count includes its share of the bonds, so a formally empty shell has one too.", "Energies are from the valence-band top, and states are counted down to −17 eV. A shell may have gaps between its marks, so its centre is a mean and needn't be a level. Weight in a distant band can pull a mark far out, and the centre too.", "The U lowers the filled states of the shell that it acts on and raises the empty ones, so these figures depend on its size.", "The shares of the highest filled and the lowest empty state are means over any states that are degenerate with them. Those within 0.3 eV can differ, since a flatter band nearby can outweigh that state.", "The rest of the states lies in shells that aren't named, such as most elements' outer s, or in no orbital, as between the atoms. Most metals' empty p shells aren't projected on, so their neighbours' counts and shares take in part of that weight.", "These states are calculated without spin–orbit coupling, which would split I 5p.", "The remaining notes are on the crystal's structure and ground state.", "In our tests on five chlorides and bromides, the gap in r²SCAN with a U was up to 1.5 eV too narrow.", "r²SCAN+U+rVV10 can choose the wrong magnetic order, or give one to a crystal that really has none."], "values": {"filled_shells": {"Cr 3d": {"electrons_per_atom": 4.5, "centre_eV": -2.49, "lower_mark_eV": -4.9, "upper_mark_eV": -0.9}, "I 5p": {"electrons_per_atom": 5.2, "centre_eV": -1.43, "lower_mark_eV": -3.6, "upper_mark_eV": -0.2}, "Cl 3p": {"electrons_per_atom": 5.4, "centre_eV": -2.98, "lower_mark_eV": -4.5, "upper_mark_eV": -1.1}}, "shares_within_0.3_eV_of_the_valence_band_top_percent": {"I 5p": 79, "Cl 3p": 12, "Cr 3d": 9, "the rest": 1}, "shares_within_0.3_eV_of_the_conduction_band_bottom_percent": {"Cr 3d": 56, "I 5p": 20, "Cl 3p": 19, "the rest": 5}, "shares_of_the_highest_filled_state_percent": {"I 5p": 73, "Cr 3d": 14, "Cl 3p": 11, "the rest": 1}, "shares_of_the_lowest_empty_state_percent": {"Cr 3d": 58, "I 5p": 19, "Cl 3p": 18, "the rest": 4}}, "structure": {"cell": {"a": 6.065, "b": 11.449, "c": 6.239, "beta": 102.55}, "sites": [["Cr", "4g", 0, 0.174, 0], ["I", "4i", 0.22, 0, 0.2552], ["Cl", "8j", 0.2311, 0.3154, 0.2209]], "relaxed_in": "r²SCAN+U+rVV10 (U = 1 eV on Cr)", "starting_structure": "a calculated one, made by putting other elements into a structure from the Materials Project or the Crystallography Open Database and relaxing it with the learned potential PET-OMat"}, "ground_state": {"method": "r²SCAN+U+rVV10", "program": "our DFT code", "energy_above_hull_meV_per_atom": 9, "magnetic_order": "antiferromagnetic"}, "run_times": {"this_property": ["Our DFT code, r²SCAN+U+rVV10 single point with density of states (16 atoms, 75 k-points, 605-point k-mesh for the density of states, spin-polarised): 1.9 min on 16 vCPUs (Intel Xeon)."]}}